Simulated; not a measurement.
{"formula": "C10H14CuN2O7S2", "space_group": "P-1", "property": "Bader charges", "method": {"name": "r²SCAN+rVV10, with Bader's analysis of the density", "program": "our DFT code", "known_error": "In our tests on over 100 crystals, our DFT code's and VASP's mean charges of an element differed by 0.01 e in the median, and by about 0.3 e at most, in perchlorates, where our DFT code's match a calculation with all the electrons."}, "notes": ["Sites are numbered by element in the order of the structure's list, and are given only where an element's atoms differ by 0.05 e or more.", "A Bader charge is not an oxidation state: in a salt it's usually smaller, and in an alloy it also counts how the atoms share the space.", "Our own script averages the atoms' charges, and gives any maximum of the density on a bond between two like atoms of a non-metal or metalloid to those atoms.", "The remaining notes are on the crystal's structure and ground state.", "r²SCAN binds monovalent Cu in oxides too weakly against divalent Cu and the metal, by about 0.1 eV for each Cu atom in our test against measurement. So it makes Cu₂O unstable against CuO and Cu, though the real one is stable.", "Without a U, the gap in r²SCAN+rVV10 of a compound with moments on an open d shell can be several times too narrow.", "r²SCAN+rVV10 can choose the wrong magnetic order, or give one to a crystal that really has none."], "caution": "The crystal's structure or ground state is in some doubt; see the notes after the results.", "values": {"mean_charges_e": {"N": -1.31, "H": 0.34, "Cu": 1.2, "C": 0.18, "O": -1.33, "S": 2.13}, "charges_of_unlike_sites_e": {"H1": 0.64, "H2": 0.13, "H3": 0.6, "H4": 0.14, "H5": 0.14, "H6": 0.62, "H7": 0.62, "H8": 0.12, "H9": 0.11, "H10": 0.13, "H11": 0.14, "H12": 0.63, "H13": 0.1, "H14": 0.61, "C1": 0.39, "C2": 0.51, "C3": 0.01, "C4": 0.02, "C5": 0.41, "C6": -0.02, "C7": -0.01, "C8": -0.03, "C9": -0.01, "C10": 0.51, "O1": -1.24, "O2": -1.24, "O3": -1.42, "O4": -1.38, "O5": -1.25, "O6": -1.37, "O7": -1.42, "S1": 0.19, "S2": 4.06}, "mean_basin_volumes_Å3": {"N": 12.4, "H": 3.9, "Cu": 11.1, "C": 10.2, "O": 16.8, "S": 14.8}}, "structure": {"cell": {"a": 7.084, "b": 9.287, "c": 11.544, "alpha": 66.58, "beta": 78.84, "gamma": 82.83}, "sites": [["N", "2i", 0.0546, 0.2083, 0.1408], ["N", "2i", 0.269, 0.0603, 0.3456], ["H", "2i", 0.0365, 0.7983, 0.2238], ["H", "2i", 0.0609, 0.9227, 0.9339], ["H", "2i", 0.1531, 0.6266, 0.4308], ["H", "2i", 0.133, 0.4558, 0.8283], ["H", "2i", 0.1824, 0.3011, 0.5059], ["H", "2i", 0.2601, 0.7663, 0.2047], ["H", "2i", 0.332, 0.5128, 0.4399], ["H", "2i", 0.2288, 0.0474, 0.6868], ["H", "2i", 0.3019, 0.7993, 0.642], ["H", "2i", 0.3214, 0.8201, 0.4195], ["H", "2i", 0.3525, 0.7458, 0.9807], ["H", "2i", 0.3621, 0.5465, 0.6014], ["H", "2i", 0.3881, 0.5028, 0.9278], ["H", "2i", 0.5461, 0.5511, 0.2755], ["Cu", "2i", 0.2806, 0.0576, 0.1733], ["C", "2i", 0.0339, 0.3356, 0.171], ["C", "2i", 0.0837, 0.8184, 0.9118], ["C", "2i", 0.1229, 0.5574, 0.8537], ["C", "2i", 0.2135, 0.1919, 0.4911], ["C", "2i", 0.2322, 0.1923, 0.369], ["C", "2i", 0.2374, 0.0495, 0.5916], ["C", "2i", 0.2457, 0.7183, 0.938], ["C", "2i", 0.2642, 0.585, 0.9093], ["C", "2i", 0.277, 0.9128, 0.5676], ["C", "2i", 0.2904, 0.9228, 0.4435], ["O", "2i", 0.1539, 0.8062, 0.2533], ["O", "2i", 0.2216, 0.5447, 0.4931], ["O", "2i", 0.1866, 0.2232, 0.8111], ["O", "2i", 0.2906, 0.0408, 1.0085], ["O", "2i", 0.4688, 0.5427, 0.646], ["O", "2i", 0.4663, 0.0515, 0.8048], ["O", "2i", 0.4762, 0.2696, 0.8706], ["S", "2i", 0.2158, 0.3746, 0.2386], ["S", "2i", 0.3545, 0.1498, 0.8738]], "relaxed_in": "r²SCAN+rVV10", "starting_structure": "a measured one from the Crystallography Open Database"}, "ground_state": {"method": "r²SCAN+rVV10", "program": "our DFT code", "energy_above_hull_meV_per_atom": 200, "magnetic_order": "antiferromagnetic"}, "notes_on_the_results": {"notes": ["The remaining notes are on the crystal's structure and ground state.", "The crystal's relaxation moved far from the starting structure.", "Its volume ends 5% smaller than in the measured structure from which it began. The calculation leaves out thermal and zero-point expansion."]}, "run_times": {"this_property": ["Our DFT code, r²SCAN+rVV10 single point with Bader charges (72 atoms, 60 k-points, spin-polarised): 5.8 min on 16 vCPUs (Intel Xeon)."]}}